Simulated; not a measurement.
{"formula": "SrPt2Ge2", "space_group": "P4/nmm", "property": "orbital make-up of the electronic states", "method": {"name": "r²SCAN, with Löwdin's projections of the states", "program": "our DFT code", "known_error": "In our tests on 61 crystals, our DFT code and VASP agreed within 0.05 eV on a centre and 1 point on a share nine times in ten, but another choice of orbitals often changes a share by 10 to 60% of itself, and typically moves a centre by 0.1 eV, or by 0.3 for an early metal's d and 0.7 for a metal's p."}, "notes": ["Our DFT code projects the states on free atoms' orbitals, made orthogonal by Löwdin's method, and our own script averages over energy, so counts and shares are approximate.", "A shell's centre is the mean energy of the middle 80% of its filled states, over all its element's atoms, and its marks are the means around their 10% and 90% points. Its count includes its share of the bonds, so a formally empty shell has one too.", "Energies are from the Fermi level, and states are counted down to −12 eV, or −17 for Ge 4s and Ge 4p. A shell may have gaps between its marks, so its centre is a mean and needn't be a level. Weight in a distant band can pull a mark far out, and the centre too.", "Densities of states are of both spins, and are converged to about 5%, except beside narrow peaks and in dips. Those at the Fermi level are averaged over about 0.1 eV, so beside a steep edge they take in its tail.", "The rest of the states lies in shells that aren't named, such as most elements' outer s, or in no orbital, as between the atoms. Most metals' empty p shells aren't projected on, so their neighbours' counts and shares take in part of that weight.", "The empty d shell of Sr is projected on for the shares, and not for the counts.", "The d shell of Sr is wide enough to take in part of the neighbours' states, so its weight at the Fermi level can be too high.", "These states are calculated without spin–orbit coupling, which would split Pt 5d."], "structure": {"origin_choice": 2, "cell": {"a": 4.426, "c": 10.052}, "sites": [["Sr", "2c", 0.25, 0.25, 0.2533], ["Pt", "2a", 0.75, 0.25, 0], ["Pt", "2c", 0.25, 0.25, 0.6226], ["Ge", "2b", 0.75, 0.25, 0.5], ["Ge", "2c", 0.25, 0.25, 0.8751]], "relaxed_in": "r²SCAN", "starting_structure": "a calculated one from the Materials Cloud three-dimensional crystals database, as copied in the data set Massive Atomic Diversity"}, "values": {"filled_shells": {"Pt 5d": {"electrons_per_atom": 9.1, "centre_eV": -3.74, "lower_mark_eV": -5.5, "upper_mark_eV": -1.9}, "Ge 4s": {"electrons_per_atom": 1.5, "centre_eV": -9.0, "lower_mark_eV": -10.9, "upper_mark_eV": -2.4}, "Ge 4p": {"electrons_per_atom": 3.0, "centre_eV": -3.67, "lower_mark_eV": -6.4, "upper_mark_eV": -0.5}}, "states_at_the_fermi_level_per_eV_per_atom": 0.42, "mean_states_per_eV_per_atom_in_ranges_from_the_fermi_level": {"−1.5 to 0 eV": 0.47, "−0.3 to 0 eV": 0.49, "0 to 0.3 eV": 0.39, "0 to 1.5 eV": 0.38}, "shares_at_the_fermi_level_percent": {"Ge 4p": 39, "Pt 5d": 30, "Sr 4d": 18, "Ge 4s": 5, "the rest": 9}, "states_at_the_fermi_level_per_eV_per_atom_of_its_element": {"Sr 4d": 0.37, "Pt 5d": 0.31, "Ge 4s": 0.052, "Ge 4p": 0.4}}, "ground_state": {"method": "r²SCAN", "program": "our DFT code", "energy_above_hull_meV_per_atom": 9, "magnetic_order": "none"}, "notes_on_the_results": {"notes": ["Within 1.5 eV of the Fermi level the density of states, per eV and atom and averaged over about 0.1 eV, is highest (0.70) at −0.60 eV. It stays above half of that from −1.98 to +1.23 eV. Within 1.5 eV of the Fermi level it is lowest (0.25) at the upper end of that range.", "The remaining notes are on the crystal's structure and ground state.", "The crystal lies 9 meV per atom above another structure of this formula, one built by analogy with a form of CaPt₂Ge₂, in space group P2_1/c."]}, "run_times": {"this_property": ["Our DFT code, r²SCAN single point with density of states, 2 runs (10 atoms, 256 k-points, 1,575-point k-mesh for the density of states): 15 to 18 s each on 16 vCPUs (AMD EPYC).", "Of these, the runs added for the analysis of the shells (methods run: r²SCAN) used 4.0 vCPU-minutes.", "Of these, the runs added for the analysis of the Fermi level (methods run: r²SCAN) used 4.8 vCPU-minutes.", "A calculation may also rest on runs that weren't added for it."]}}